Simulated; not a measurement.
{"material": "TaSn₂ on Ge(111)", "family": "metallic compounds on silicon and germanium", "design": {"semiconductor": "Ge", "face": "(111)", "contact": "TaSn2"}, "name": "TaSn₂ on Ge(111)", "semiconductor": "Ge", "semiconductor_face": "(111)", "contact": "TaSn2", "contact_structure": "relaxed from COD 1527604", "contact_space_group": "Fddd", "spin": "none, so any magnetic order is left out", "terminating_element": null, "segregated_element": null, "method": "Periodic cells of alternating semiconductor and contact, each with two interfaces and its own orientation of the contact, which takes the strain. The learned potential PET-MAD chose each cell's endings and arrangement. Our DFT code then relaxed all but the semiconductor's middle in r²SCAN (PAW, 480 eV). A barrier joins r²SCAN's Fermi level to the bulk's HSE06 band edges through the electrostatic potential in that middle, with spin–orbit coupling in the valence edge. It and the interface energy are means of the cell's two interfaces. The interface energy is against the bulk semiconductor and the strained contact, whose strain energy is the learned potential's, at the chemical potentials given, which are in the middle of any range that is left free, and against the pure element for any added atoms. That with no reservoir has each cell at the potentials that favour it least, of those that the two crystals allow. A relaxation has settled once its forces are under 0.12 eV/Å and the next step promises under 0.03 eV, or once they are under 0.35 eV/Å and two steps have gained under 0.03 eV.", "check_against_measurements": {"summary": "This method failed its comparison with measurements on such contacts. Against published barriers of 12 compound contacts on Si and Ge, half of them sputtered nitrides and most with one reading, it was 0.30 eV off (root mean square). The difference between two contacts was 0.36 eV off, which is worse than the 0.26 eV of predicting none, and had the right sign in only 7 of 18 pairs that differ by 0.2 eV or more. Three of the nitrides, including the worst miss, had an amorphous layer at the interface, which the calculation lacks, but it fails without them too. SiGe and interface energies are unchecked. So these values are this method's, and aren't known to be a real contact's.", "properties": {}}, "known_limit": "In the comparison with measurements, six of the seven contacts on Ge whose electron barriers were calculated under 0.35 eV measure 0.49 to 0.60 eV. So a low calculated electron barrier on Ge, or a high one for holes, is probably not a real contact's.", "notes": ["every interface is clean and at 0 K; the search lets the outer 3 to 4 Å of each crystal mix, which for a reactive metal can take up most or all of the contact, as that may be only 11 Å thick", "the search is short and can miss the lowest arrangement, and the barriers have no image lowering or band bending", "the k-mesh is shifted to leave out the zone's centre, so states at a band's very edge aren't sampled; a negative barrier means that the Fermi level lies in the band, and its size is rough", "VASP supplied the band edges' small steps from the k-mesh to the true extrema, and the spin–orbit shift"], "caution": "Some of these results are doubtful; see the notes after them.", "electron_barrier_eV": 0.66, "hole_barrier_eV": -0.0, "hse06_band_gap_eV": 0.65, "interface_energy_J_per_m2": 0.86, "interface_energy_with_no_reservoir_J_per_m2": 0.89, "values_are": "means over the cells", "cells_without_a_result": 0, "barrier_standard_error_eV": 0.1, "barrier_standard_error_is": "from the 0.14 eV by which such a contact's cells usually scatter", "chemical_potentials_against_the_elements_eV": {"Ge": 0.0, "Ta": -0.11, "Sn": -0.06}, "cells": [{"contact_face": "(111)", "contact_strains_percent": [5.8, -6.4], "area_angstrom2": 111.6, "formula": "Ge128Sn55Ta24", "electron_barrier_eV": 0.65, "hole_barrier_eV": 0.0, "interface_energy_J_per_m2": 0.82, "k_mesh": [4, 4, 1], "largest_force_eV_per_angstrom": 0.109, "relaxation_settled": true, "thickest_mixed_layer_angstrom": 0.0, "contact_atoms": 79, "contact_atoms_over_3.6_angstrom_from_the_semiconductors": 61, "structure_from_the_learned_potential": {"lattice_angstrom": [[-2.007, 10.427, 0.0], [-10.033, -3.476, 0.0], [-2.501, 1.036, 42.908]], "species": ["Sn", "Sn", "Ta", "Ta", "Ta", "Ta", "Sn", "Sn", "Sn", "Ta", "Ta", "Sn", "Sn", "Sn", "Sn", "Sn", "Sn", "Sn", "Sn", "Ge", "Ge", "Ge", "Ge", "Ge", "Ge", "Ge", "Ge", "Ge", "Ge", "Ge", "Ge", "Ge", "Ge", "Ge", "Ge", "Ge", "Ge", "Ge", "Ge", "Ge", "Ge", "Ge", "Ge", "Ge", "Ge", "Ge", "Ge", "Ge", "Ge", "Ge", "Ge", "Ge", "Ge", "Ge", "Ge", "Ge", "Ge", "Ge", "Ge", "Ge", "Ge", "Ge", "Ge", "Ge", "Ge", "Ge", "Ge", "Ge", "Ge", "Ge", "Ge", "Ge", "Ge", "Ge", "Ge", "Ge", "Ge", "Ge", "Ge", "Ge", "Ge", "Ge", "Ge", "Ge", "Ge", "Ge", "Ge", "Ge", "Ge", "Ge", "Ge", "Ge", "Ge", "Ge", "Ge", "Ge", "Ge", "Ge", "Ge", "Ge", "Ge", "Ge", "Ge", "Ge", "Ge", "Ge", "Ge", "Ge", "Ge", "Ge", "Ge", "Ge", "Ge", "Ge", "Ge", "Ge", "Ge", "Ge", "Ge", "Ge", "Ge", "Ge", "Ge", "Ge", "Ge", "Ge", "Ge", "Ge", "Ge", "Ge", "Ge", "Ge", "Ge", "Ge", "Ge", "Ge", "Ge", "Ge", "Ge", "Ge", "Ge", "Ge", "Ge", "Ge", "Ge", "Ge", "Ge", "Sn", "Sn", "Sn", "Sn", "Sn", "Sn", "Sn", "Sn", "Sn", "Ta", "Sn", "Ta", "Sn", "Ta", "Ta", "Ta", "Ta", "Sn", "Sn", "Sn", "Ta", "Ta", "Sn", "Sn", "Sn", "Sn", "Sn", "Sn", "Sn", "Sn", "Sn", "Sn", "Sn", "Sn", "Ta", "Ta", "Sn", "Sn", "Ta", "Ta", "Ta", "Ta", "Sn", "Sn", "Ta", "Ta", "Sn", "Sn", "Sn", "Sn", "Sn", "Sn", "Sn", "Sn", "Sn", "Sn", "Sn", "Sn", "Ta", "Ta"], "cartesian_positions_angstrom": [[-10.599, 1.921, -16.955], [-5.85, 3.668, -16.714], [-3.519, 1.438, -16.644], [-1.057, 2.378, -16.608], [-8.546, -0.275, -16.534], [-6.094, 0.768, -16.454], [-11.016, 7.173, -16.286], [-6.022, 8.922, -16.274], [-3.201, 4.078, -15.343], [-5.217, 6.178, -15.288], [-10.232, 4.502, -15.259], [-3.021, 7.931, -15.185], [-8.028, 6.245, -15.111], [-8.138, 2.39, -14.854], [-1.826, 0.319, -14.533], [-6.652, -1.279, -14.479], [-4.695, 1.599, -14.13], [-9.951, -0.457, -14.091], [-1.284, 5.709, -13.908], [-5.922, 5.86, -12.512], [-10.066, 5.586, -12.422], [-8.014, 2.305, -12.041], [-3.99, 9.482, -12.001], [-6.088, -1.208, -11.873], [-4.128, 2.296, -11.693], [-9.974, -1.142, -11.614], [-2.028, 5.805, -11.467], [-8.03, 6.792, -11.373], [-4.12, 7.061, -11.218], [-6.094, 3.66, -11.205], [-11.884, 6.866, -11.152], [-9.956, 3.514, -11.026], [-4.061, -0.05, -10.988], [-7.962, 0.078, -10.944], [-2.048, 3.423, -10.913], [-8.022, 6.903, -8.796], [-4.047, 7.001, -8.698], [-6.041, 3.55, -8.69], [-11.983, 6.918, -8.66], [-9.993, 3.489, -8.577], [-4.026, -0.035, -8.543], [-7.991, 0.019, -8.518], [-2.042, 3.437, -8.493], [-7.974, -2.344, -7.812], [-6.065, 8.064, -7.795], [-2.007, 8.093, -7.799], [-4.043, 4.683, -7.796], [-8.017, 4.666, -7.774], [-5.998, 1.229, -7.782], [-1.977, 1.098, -7.777], [-10.037, 1.159, -7.771], [-8.027, -2.317, -5.325], [-10.033, 1.158, -5.325], [-6.02, 8.11, -5.325], [-6.02, 1.158, -5.325], [-8.027, 4.634, -5.325], [-2.007, 8.11, -5.325], [-2.007, 1.158, -5.325], [-4.013, 4.634, -5.325], [-6.02, -1.158, -4.506], [-8.027, 2.317, -4.506], [-4.013, 9.268, -4.506], [-4.013, 2.317, -4.506], [-6.02, 5.793, -4.506], [-10.033, 5.793, -4.506], [-10.033, -1.158, -4.506], [-2.007, 5.793, -4.506], [-6.02, -1.158, -2.048], [-8.027, 2.317, -2.048], [-4.013, 9.268, -2.048], [-4.013, 2.317, -2.048], [-6.02, 5.793, -2.048], [-10.033, 5.793, -2.048], [-10.033, -1.158, -2.048], [-2.007, 5.793, -2.048], [-4.013, 0.0, -1.229], [-6.02, 3.476, -1.229], [-2.007, 10.427, -1.229], [-2.007, 3.476, -1.229], [-4.013, 6.951, -1.229], [-8.027, 6.951, -1.229], [-8.027, 0.0, -1.229], [-10.033, 3.476, -1.229], [-4.013, 0.0, 1.229], [-6.02, 3.476, 1.229], [-2.007, 10.427, 1.229], [-2.007, 3.476, 1.229], [-4.013, 6.951, 1.229], [-8.027, 6.951, 1.229], [-8.027, 0.0, 1.229], [-10.033, 3.476, 1.229], [-2.007, 1.158, 2.048], [-4.013, 4.634, 2.048], [-8.027, -2.317, 2.048], [-10.033, 1.158, 2.048], [-2.007, 8.11, 2.048], [-6.02, 8.11, 2.048], [-6.02, 1.158, 2.048], [-8.027, 4.634, 2.048], [-2.007, 1.158, 4.506], [-4.013, 4.634, 4.506], [-8.027, -2.317, 4.506], [-10.033, 1.158, 4.506], [-2.007, 8.11, 4.506], [-6.02, 8.11, 4.506], [-6.02, 1.158, 4.506], [-8.027, 4.634, 4.506], [-10.033, -1.158, 5.325], [-2.007, 5.793, 5.325], [-6.02, -1.158, 5.325], [-8.027, 2.317, 5.325], [-10.033, 5.793, 5.325], [-4.013, 9.268, 5.325], [-4.013, 2.317, 5.325], [-6.02, 5.793, 5.325], [-5.987, 5.812, 7.753], [-8.017, 2.341, 7.776], [-4.033, 9.284, 7.774], [-10.068, -1.162, 7.787], [-6.024, -1.125, 7.799], [-10.098, 5.806, 7.803], [-2.017, 5.739, 7.8], [-3.974, 2.277, 7.814], [-8.024, 6.947, 8.498], [-5.972, 3.499, 8.551], [-10.057, 3.461, 8.575], [-8.077, 0.022, 8.581], [-3.99, 6.979, 8.589], [-0.078, 0.023, 8.689], [-3.999, -0.033, 8.732], [-1.997, 3.437, 8.749], [-8.008, 6.941, 10.918], [-5.952, 3.52, 10.992], [-10.08, 3.415, 11.023], [-8.125, 0.076, 11.036], [-3.974, 7.0, 11.054], [-0.179, 0.058, 11.199], [-3.925, -0.055, 11.266], [-1.945, 3.368, 11.293], [-8.05, -2.316, 11.592], [-6.016, 1.156, 11.638], [-8.049, 4.611, 11.691], [-3.914, 4.696, 11.89], [-1.943, 8.147, 11.971], [-6.045, 7.962, 12.027], [-10.049, 1.223, 12.193], [-2.115, 1.157, 12.557], [-9.784, 7.676, 14.121], [-6.665, 1.501, 14.111], [-7.947, 4.304, 14.276], [-3.227, 5.714, 14.259], [-11.201, 5.142, 14.541], [-6.167, 7.046, 14.675], [-9.805, 1.567, 15.074], [-10.218, -1.565, 15.305], [-4.909, -0.62, 15.502], [-2.767, 1.209, 15.473], [-4.774, 3.304, 15.475], [-7.737, -0.483, 15.799], [-3.773, 8.99, 16.299], [-1.798, 6.659, 16.615], [-9.365, 4.168, 16.774], [-6.833, 5.014, 16.813], [-4.376, 5.99, 16.788], [-8.912, 7.138, 16.897], [-2.216, 3.779, 17.03], [-7.256, 2.062, 17.248], [-1.377, 1.069, 17.926], [-6.375, -0.691, 18.112], [-11.379, 5.847, 18.159], [-6.187, 7.697, 18.221], [-9.208, -0.647, 18.324], [-4.139, 1.02, 18.189], [-10.139, 2.222, 18.891], [-5.114, 4.064, 18.949], [-3.12, 6.598, 19.356], [-8.212, 4.825, 19.436], [-9.085, 7.726, 20.208], [-4.086, 9.506, 20.138], [-1.983, 2.894, 20.172], [-6.962, 1.194, 20.269], [-9.915, -2.67, 20.357], [-4.873, -0.937, 20.416], [-11.044, 5.072, 21.367], [-6.044, 6.794, 21.385], [-8.945, 2.888, 21.573], [-3.923, 4.605, 21.537], [-1.452, 5.579, 21.561], [-6.467, 3.852, 21.602], [-9.375, -0.085, 21.78], [-4.332, 1.658, 21.804], [-8.498, -2.774, 22.789], [-3.463, -1.056, 22.793], [-8.424, 5.534, 22.997], [-3.396, 7.271, 22.925], [-6.279, -1.04, 23.046], [-1.269, 0.718, 23.018], [-7.27, 1.88, 23.743], [-2.159, 3.607, 23.709], [-10.302, 2.723, 24.229], [-5.257, 4.446, 24.176], [-6.218, 7.38, 24.962], [-11.248, 5.715, 24.965], [-9.117, -0.914, 24.982], [-4.072, 0.79, 24.945], [-9.019, 7.409, 25.191], [-3.993, 9.122, 25.154]]}, "structure_relaxed_in_r2scan": {"lattice_angstrom": [[-2.007, 10.427, 0.0], [-10.033, -3.476, 0.0], [-2.588, 1.126, 42.945]], "species": ["Sn", "Sn", "Ta", "Ta", "Ta", "Ta", "Sn", "Sn", "Sn", "Ta", "Ta", "Sn", "Sn", "Sn", "Sn", "Sn", "Sn", "Sn", "Sn", "Ge", "Ge", "Ge", "Ge", "Ge", "Ge", "Ge", "Ge", "Ge", "Ge", "Ge", "Ge", "Ge", "Ge", "Ge", "Ge", "Ge", "Ge", "Ge", "Ge", "Ge", "Ge", "Ge", "Ge", "Ge", "Ge", "Ge", "Ge", "Ge", "Ge", "Ge", "Ge", "Ge", "Ge", "Ge", "Ge", "Ge", "Ge", "Ge", "Ge", "Ge", "Ge", "Ge", "Ge", "Ge", "Ge", "Ge", "Ge", "Ge", "Ge", "Ge", "Ge", "Ge", "Ge", "Ge", "Ge", "Ge", "Ge", "Ge", "Ge", "Ge", "Ge", "Ge", "Ge", "Ge", "Ge", "Ge", "Ge", "Ge", "Ge", "Ge", "Ge", "Ge", "Ge", "Ge", "Ge", "Ge", "Ge", "Ge", "Ge", "Ge", "Ge", "Ge", "Ge", "Ge", "Ge", "Ge", "Ge", "Ge", "Ge", "Ge", "Ge", "Ge", "Ge", "Ge", "Ge", "Ge", "Ge", "Ge", "Ge", "Ge", "Ge", "Ge", "Ge", "Ge", "Ge", "Ge", "Ge", "Ge", "Ge", "Ge", "Ge", "Ge", "Ge", "Ge", "Ge", "Ge", "Ge", "Ge", "Ge", "Ge", "Ge", "Ge", "Ge", "Ge", "Ge", "Ge", "Ge", "Sn", "Sn", "Sn", "Sn", "Sn", "Sn", "Sn", "Sn", "Sn", "Ta", "Sn", "Ta", "Sn", "Ta", "Ta", "Ta", "Ta", "Sn", "Sn", "Sn", "Ta", "Ta", "Sn", "Sn", "Sn", "Sn", "Sn", "Sn", "Sn", "Sn", "Sn", "Sn", "Sn", "Sn", "Ta", "Ta", "Sn", "Sn", "Ta", "Ta", "Ta", "Ta", "Sn", "Sn", "Ta", "Ta", "Sn", "Sn", "Sn", "Sn", "Sn", "Sn", "Sn", "Sn", "Sn", "Sn", "Sn", "Sn", "Ta", "Ta"], "cartesian_positions_angstrom": [[-10.548, 1.837, -16.923], [-5.837, 3.581, -16.782], [-3.472, 1.32, -16.65], [-1.004, 2.298, -16.614], [-8.483, -0.356, -16.527], [-6.063, 0.746, -16.47], [-10.997, 7.157, -16.026], [-6.024, 8.842, -16.244], [-3.109, 3.943, -15.338], [-5.101, 6.051, -15.214], [-10.158, 4.534, -15.204], [-3.023, 7.929, -15.235], [-7.902, 6.175, -15.039], [-8.111, 2.314, -14.811], [-1.806, 0.344, -14.442], [-6.611, -1.285, -14.446], [-4.724, 1.57, -14.123], [-9.984, -0.411, -14.1], [-1.371, 5.798, -13.886], [-5.933, 5.832, -12.442], [-10.094, 5.598, -12.391], [-8.025, 2.303, -11.992], [-3.997, 9.494, -11.924], [-6.098, -1.226, -11.831], [-4.126, 2.293, -11.677], [-9.976, -1.135, -11.612], [-2.037, 5.809, -11.423], [-8.046, 6.781, -11.335], [-4.117, 7.067, -11.199], [-6.095, 3.633, -11.166], [-11.887, 6.88, -11.114], [-9.965, 3.522, -11.004], [-4.081, -0.049, -10.971], [-7.97, 0.075, -10.934], [-2.043, 3.422, -10.927], [-8.039, 6.901, -8.772], [-4.055, 7.008, -8.669], [-6.05, 3.537, -8.664], [-11.993, 6.938, -8.633], [-10.002, 3.486, -8.558], [-4.036, -0.035, -8.529], [-8.005, 0.022, -8.51], [-2.051, 3.44, -8.5], [-7.983, -2.334, -7.806], [-6.076, 8.068, -7.791], [-2.011, 8.105, -7.802], [-4.046, 4.677, -7.801], [-8.023, 4.661, -7.765], [-6.008, 1.218, -7.777], [-1.99, 1.107, -7.776], [-10.047, 1.155, -7.771], [-8.027, -2.317, -5.325], [-10.033, 1.158, -5.325], [-6.02, 8.11, -5.325], [-6.02, 1.158, -5.325], [-8.027, 4.634, -5.325], [-2.007, 8.11, -5.325], [-2.007, 1.158, -5.325], [-4.013, 4.634, -5.325], [-6.02, -1.158, -4.506], [-8.027, 2.317, -4.506], [-4.013, 9.268, -4.506], [-4.013, 2.317, -4.506], [-6.02, 5.793, -4.506], [-10.033, 5.793, -4.506], [-10.033, -1.158, -4.506], [-2.007, 5.793, -4.506], [-6.02, -1.158, -2.048], [-8.027, 2.317, -2.048], [-4.013, 9.268, -2.048], [-4.013, 2.317, -2.048], [-6.02, 5.793, -2.048], [-10.033, 5.793, -2.048], [-10.033, -1.158, -2.048], [-2.007, 5.793, -2.048], [-4.013, 0.0, -1.229], [-6.02, 3.476, -1.229], [-2.007, 10.427, -1.229], [-2.007, 3.476, -1.229], [-4.013, 6.951, -1.229], [-8.027, 6.951, -1.229], [-8.027, 0.0, -1.229], [-10.033, 3.476, -1.229], [-4.013, 0.0, 1.229], [-6.02, 3.476, 1.229], [-2.007, 10.427, 1.229], [-2.007, 3.476, 1.229], [-4.013, 6.951, 1.229], [-8.027, 6.951, 1.229], [-8.027, 0.0, 1.229], [-10.033, 3.476, 1.229], [-2.007, 1.158, 2.048], [-4.013, 4.634, 2.048], [-8.027, -2.317, 2.048], [-10.033, 1.158, 2.048], [-2.007, 8.11, 2.048], [-6.02, 8.11, 2.048], [-6.02, 1.158, 2.048], [-8.027, 4.634, 2.048], [-2.007, 1.158, 4.506], [-4.013, 4.634, 4.506], [-8.027, -2.317, 4.506], [-10.033, 1.158, 4.506], [-2.007, 8.11, 4.506], [-6.02, 8.11, 4.506], [-6.02, 1.158, 4.506], [-8.027, 4.634, 4.506], [-10.033, -1.158, 5.325], [-2.007, 5.793, 5.325], [-6.02, -1.158, 5.325], [-8.027, 2.317, 5.325], [-10.033, 5.793, 5.325], [-4.013, 9.268, 5.325], [-4.013, 2.317, 5.325], [-6.02, 5.793, 5.325], [-5.972, 5.806, 7.751], [-7.996, 2.337, 7.781], [-3.998, 9.285, 7.76], [-10.042, -1.161, 7.787], [-6.013, -1.135, 7.794], [-10.069, 5.792, 7.802], [-1.991, 5.741, 7.792], [-3.962, 2.292, 7.817], [-8.006, 6.942, 8.486], [-5.958, 3.5, 8.566], [-10.03, 3.453, 8.574], [-8.051, 0.017, 8.588], [-3.963, 6.98, 8.55], [-0.039, 0.023, 8.672], [-3.978, -0.038, 8.665], [-1.971, 3.441, 8.736], [-7.993, 6.911, 10.903], [-5.937, 3.531, 11.022], [-10.067, 3.401, 11.022], [-8.091, 0.071, 11.056], [-3.952, 7.001, 10.996], [-0.163, 0.056, 11.178], [-3.897, -0.062, 11.172], [-1.917, 3.352, 11.274], [-8.026, -2.326, 11.574], [-5.97, 1.157, 11.592], [-8.043, 4.588, 11.692], [-3.878, 4.707, 11.824], [-1.937, 8.142, 11.924], [-6.013, 7.966, 11.924], [-10.02, 1.21, 12.17], [-2.121, 1.125, 12.494], [-9.776, 7.577, 14.108], [-6.229, 1.25, 14.152], [-8.089, 4.783, 14.285], [-3.238, 5.658, 14.257], [-11.363, 5.147, 14.537], [-6.1, 7.029, 14.546], [-9.88, 1.602, 15.046], [-10.316, -1.566, 15.283], [-4.907, -0.844, 15.535], [-2.913, 1.25, 15.429], [-4.852, 3.382, 15.522], [-7.812, -0.501, 15.702], [-3.827, 9.023, 16.276], [-1.854, 6.624, 16.642], [-9.448, 4.182, 16.777], [-6.888, 5.002, 16.84], [-4.447, 6.076, 16.796], [-9.02, 7.118, 16.961], [-2.2, 3.805, 17.03], [-7.355, 2.059, 17.163], [-1.454, 1.07, 17.892], [-6.456, -0.671, 18.046], [-11.457, 5.828, 18.173], [-6.263, 7.698, 18.253], [-9.282, -0.658, 18.297], [-4.192, 0.947, 18.142], [-10.167, 2.214, 18.896], [-5.226, 4.156, 19.001], [-3.157, 6.561, 19.375], [-8.288, 4.871, 19.451], [-9.162, 7.745, 20.181], [-4.188, 9.568, 20.152], [-2.092, 2.906, 20.14], [-7.037, 1.23, 20.219], [-9.993, -2.656, 20.368], [-4.95, -0.928, 20.429], [-11.11, 5.079, 21.362], [-6.126, 6.809, 21.415], [-9.008, 2.898, 21.576], [-3.974, 4.594, 21.545], [-1.514, 5.611, 21.589], [-6.532, 3.882, 21.64], [-9.419, -0.062, 21.759], [-4.406, 1.675, 21.831], [-8.558, -2.741, 22.809], [-3.524, -1.041, 22.817], [-8.479, 5.537, 23.054], [-3.43, 7.284, 22.954], [-6.336, -1.047, 23.059], [-1.331, 0.698, 23.016], [-7.282, 1.888, 23.738], [-2.254, 3.608, 23.738], [-10.308, 2.577, 24.207], [-5.305, 4.446, 24.194], [-6.235, 7.369, 25.012], [-11.35, 5.941, 25.099], [-9.195, -0.92, 25.022], [-4.073, 0.792, 25.011], [-9.039, 7.423, 25.267], [-4.033, 9.105, 25.228]]}}, {"contact_face": "(111)", "contact_strains_percent": [5.8, -6.4], "area_angstrom2": 111.6, "formula": "Ge116Sn52Ta24", "electron_barrier_eV": 0.66, "hole_barrier_eV": -0.01, "interface_energy_J_per_m2": 0.9, "k_mesh": [4, 4, 1], "largest_force_eV_per_angstrom": 0.085, "relaxation_settled": true, "thickest_mixed_layer_angstrom": 0.0, "contact_atoms": 76, "contact_atoms_over_3.6_angstrom_from_the_semiconductors": 50, "structure_from_the_learned_potential": {"lattice_angstrom": [[-2.007, 10.427, 0.0], [-10.033, -3.476, 0.0], [-4.853, -0.072, 39.457]], "species": ["Sn", "Sn", "Sn", "Ta", "Ta", "Ta", "Sn", "Ta", "Sn", "Ta", "Ta", "Sn", "Sn", "Sn", "Sn", "Sn", "Sn", "Ge", "Sn", "Ge", "Ge", "Ge", "Ge", "Ge", "Ge", "Ge", "Ge", "Ge", "Ge", "Ge", "Ge", "Ge", "Ge", "Ge", "Ge", "Ge", "Ge", "Ge", "Ge", "Ge", "Ge", "Ge", "Ge", "Ge", "Ge", "Ge", "Ge", "Ge", "Ge", "Ge", "Ge", "Ge", "Ge", "Ge", "Ge", "Ge", "Ge", "Ge", "Ge", "Ge", "Ge", "Ge", "Ge", "Ge", "Ge", "Ge", "Ge", "Ge", "Ge", "Ge", "Ge", "Ge", "Ge", "Ge", "Ge", "Ge", "Ge", "Ge", "Ge", "Ge", "Ge", "Ge", "Ge", "Ge", "Ge", "Ge", "Ge", "Ge", "Ge", "Ge", "Ge", "Ge", "Ge", "Ge", "Ge", "Ge", "Ge", "Ge", "Ge", "Ge", "Ge", "Ge", "Ge", "Ge", "Ge", "Ge", "Ge", "Ge", "Ge", "Ge", "Ge", "Ge", "Ge", "Ge", "Ge", "Ge", "Ge", "Ge", "Ge", "Ge", "Ge", "Ge", "Ge", "Ge", "Ge", "Ge", "Ge", "Ge", "Ge", "Ge", "Ge", "Ge", "Ge", "Ge", "Sn", "Sn", "Sn", "Sn", "Sn", "Sn", "Sn", "Sn", "Ta", "Ta", "Sn", "Ta", "Ta", "Ta", "Sn", "Sn", "Ta", "Sn", "Ta", "Ta", "Sn", "Sn", "Sn", "Sn", "Sn", "Sn", "Sn", "Sn", "Sn", "Sn", "Sn", "Sn", "Ta", "Ta", "Sn", "Sn", "Ta", "Ta", "Ta", "Ta", "Sn", "Sn", "Ta", "Ta", "Sn", "Sn", "Sn", "Sn", "Sn", "Sn", "Sn", "Sn", "Sn", "Sn", "Sn", "Sn", "Ta", "Ta"], "cartesian_positions_angstrom": [[-6.336, -0.891, -13.962], [-1.298, 0.898, -13.837], [-2.98, 5.977, -13.595], [-8.423, 1.29, -13.439], [-0.87, 3.854, -13.437], [-3.414, 3.013, -13.386], [-7.922, 4.31, -13.178], [-5.866, 1.943, -13.228], [-9.062, -1.411, -12.088], [-3.696, 8.727, -12.315], [-8.8, 7.152, -12.08], [-10.845, 5.19, -12.206], [-6.054, 7.244, -12.052], [-3.615, 0.43, -11.775], [-10.162, 2.503, -11.343], [-5.327, 4.135, -11.273], [-6.364, -0.579, -10.988], [-7.428, 2.017, -10.978], [-2.277, 3.91, -10.928], [-0.363, 0.022, -10.832], [-3.545, 6.593, -10.795], [-8.166, 6.913, -9.153], [-4.042, 0.037, -8.872], [-7.934, 0.013, -8.692], [-10.026, 3.38, -8.692], [-5.992, 3.502, -8.689], [-10.021, -3.459, -8.451], [-4.058, 6.954, -8.448], [-2.003, 3.453, -8.392], [-6.191, 8.108, -7.94], [-8.039, 4.697, -7.921], [-7.936, -2.335, -7.817], [-5.959, 1.187, -7.78], [-1.982, 8.074, -7.781], [-9.962, 1.117, -7.761], [-2.077, 1.088, -7.763], [-4.035, 4.635, -7.688], [-8.027, -2.317, -5.325], [-10.033, 1.158, -5.325], [-6.02, 8.11, -5.325], [-6.02, 1.158, -5.325], [-8.027, 4.634, -5.325], [-2.007, 8.11, -5.325], [-2.007, 1.158, -5.325], [-4.013, 4.634, -5.325], [-6.02, -1.158, -4.506], [-8.027, 2.317, -4.506], [-4.013, 9.268, -4.506], [-4.013, 2.317, -4.506], [-6.02, 5.793, -4.506], [-10.033, 5.793, -4.506], [-10.033, -1.158, -4.506], [-2.007, 5.793, -4.506], [-6.02, -1.158, -2.048], [-8.027, 2.317, -2.048], [-4.013, 9.268, -2.048], [-4.013, 2.317, -2.048], [-6.02, 5.793, -2.048], [-10.033, 5.793, -2.048], [-10.033, -1.158, -2.048], [-2.007, 5.793, -2.048], [-4.013, 0.0, -1.229], [-6.02, 3.476, -1.229], [-2.007, 10.427, -1.229], [-2.007, 3.476, -1.229], [-4.013, 6.951, -1.229], [-8.027, 6.951, -1.229], [-8.027, 0.0, -1.229], [-10.033, 3.476, -1.229], [-4.013, 0.0, 1.229], [-6.02, 3.476, 1.229], [-2.007, 10.427, 1.229], [-2.007, 3.476, 1.229], [-4.013, 6.951, 1.229], [-8.027, 6.951, 1.229], [-8.027, 0.0, 1.229], [-10.033, 3.476, 1.229], [-2.007, 1.158, 2.048], [-4.013, 4.634, 2.048], [-8.027, -2.317, 2.048], [-10.033, 1.158, 2.048], [-2.007, 8.11, 2.048], [-6.02, 8.11, 2.048], [-6.02, 1.158, 2.048], [-8.027, 4.634, 2.048], [-2.007, 1.158, 4.506], [-4.013, 4.634, 4.506], [-8.027, -2.317, 4.506], [-10.033, 1.158, 4.506], [-2.007, 8.11, 4.506], [-6.02, 8.11, 4.506], [-6.02, 1.158, 4.506], [-8.027, 4.634, 4.506], [-10.033, -1.158, 5.325], [-2.007, 5.793, 5.325], [-6.02, -1.158, 5.325], [-8.027, 2.317, 5.325], [-10.033, 5.793, 5.325], [-4.013, 9.268, 5.325], [-4.013, 2.317, 5.325], [-6.02, 5.793, 5.325], [-4.043, 2.362, 7.757], [-6.05, -1.172, 7.77], [-10.076, -1.213, 7.784], [-3.979, 9.215, 7.788], [-8.058, 2.368, 7.794], [-5.995, 5.82, 7.806], [-10.05, 5.758, 7.799], [-1.954, 5.828, 7.815], [-3.996, 0.013, 8.423], [-8.086, 0.016, 8.5], [-2.024, 3.493, 8.567], [-8.056, 6.925, 8.598], [-6.045, 3.514, 8.642], [-12.041, 6.899, 8.704], [-3.961, 6.918, 8.735], [-10.009, 3.505, 8.81], [-3.99, 0.027, 10.809], [-8.134, 0.04, 10.925], [-2.033, 3.514, 11.024], [-8.053, 6.897, 11.053], [-6.071, 3.575, 11.125], [-2.019, 10.297, 11.227], [-3.876, 6.892, 11.269], [-9.956, 3.616, 11.406], [-6.052, 1.156, 11.542], [-6.005, 8.124, 11.563], [-8.053, -2.248, 11.8], [-2.028, 1.143, 11.895], [-10.036, 1.183, 12.036], [-4.021, 4.503, 12.115], [-7.87, 4.804, 12.41], [-1.963, 8.081, 12.476], [-6.47, 8.388, 13.906], [-0.931, 2.853, 13.983], [-5.991, 0.468, 14.014], [-2.923, 0.246, 14.383], [-8.138, -1.659, 14.442], [-4.423, 3.952, 14.848], [-9.398, 5.984, 15.037], [-4.15, 7.182, 15.097], [-9.515, 2.134, 14.971], [-6.623, 6.012, 15.197], [-11.542, 4.251, 15.21], [-0.384, -0.037, 16.175], [-2.448, 2.285, 16.419], [-7.468, 0.496, 16.426], [-4.906, 1.294, 16.494], [-7.048, 3.419, 16.473], [-5.344, -1.678, 16.602], [-9.91, -0.529, 16.568], [-2.011, 5.166, 16.605], [-7.893, 6.108, 17.632], [-2.857, 7.861, 17.659], [-8.049, -2.241, 17.9], [-2.91, -0.376, 17.879], [-10.093, 4.353, 17.886], [-5.105, 6.12, 17.902], [-9.171, 1.489, 18.616], [-4.174, 3.274, 18.584], [-6.134, 0.704, 19.065], [-1.111, 2.382, 19.101], [-2.144, 9.853, 19.834], [-7.186, 8.117, 19.82], [-7.302, 4.261, 19.833], [-2.266, 6.006, 19.849], [-9.378, 6.361, 20.045], [-4.358, 8.124, 20.017], [-8.222, -1.344, 21.045], [-3.232, 0.414, 20.986], [-10.355, 0.851, 21.265], [-5.342, 2.597, 21.21], [-7.817, 1.619, 21.277], [-2.804, 3.364, 21.253], [-9.923, 3.799, 21.46], [-4.913, 5.55, 21.429], [-10.784, 6.497, 22.465], [-5.756, 8.257, 22.41], [-0.838, 1.613, 22.551], [-5.837, -0.066, 22.58], [-2.957, 8.241, 22.658], [-7.947, 6.476, 22.628], [-2.024, 5.362, 23.44], [-7.085, 3.574, 23.397], [-9.014, 0.963, 23.947], [-4.001, 2.765, 23.865], [-3.046, -0.137, 24.622], [-8.066, -1.918, 24.568], [-10.244, 4.556, 24.624], [-5.081, 6.394, 24.56], [-2.255, 10.227, 24.846], [-7.241, 8.498, 24.755]]}, "structure_relaxed_in_r2scan": {"lattice_angstrom": [[-2.007, 10.427, 0.0], [-10.033, -3.476, 0.0], [-4.711, -0.017, 39.464]], "species": ["Sn", "Sn", "Sn", "Ta", "Ta", "Ta", "Sn", "Ta", "Sn", "Ta", "Ta", "Sn", "Sn", "Sn", "Sn", "Sn", "Sn", "Ge", "Sn", "Ge", "Ge", "Ge", "Ge", "Ge", "Ge", "Ge", "Ge", "Ge", "Ge", "Ge", "Ge", "Ge", "Ge", "Ge", "Ge", "Ge", "Ge", "Ge", "Ge", "Ge", "Ge", "Ge", "Ge", "Ge", "Ge", "Ge", "Ge", "Ge", "Ge", "Ge", "Ge", "Ge", "Ge", "Ge", "Ge", "Ge", "Ge", "Ge", "Ge", "Ge", "Ge", "Ge", "Ge", "Ge", "Ge", "Ge", "Ge", "Ge", "Ge", "Ge", "Ge", "Ge", "Ge", "Ge", "Ge", "Ge", "Ge", "Ge", "Ge", "Ge", "Ge", "Ge", "Ge", "Ge", "Ge", "Ge", "Ge", "Ge", "Ge", "Ge", "Ge", "Ge", "Ge", "Ge", "Ge", "Ge", "Ge", "Ge", "Ge", "Ge", "Ge", "Ge", "Ge", "Ge", "Ge", "Ge", "Ge", "Ge", "Ge", "Ge", "Ge", "Ge", "Ge", "Ge", "Ge", "Ge", "Ge", "Ge", "Ge", "Ge", "Ge", "Ge", "Ge", "Ge", "Ge", "Ge", "Ge", "Ge", "Ge", "Ge", "Ge", "Ge", "Ge", "Ge", "Sn", "Sn", "Sn", "Sn", "Sn", "Sn", "Sn", "Sn", "Ta", "Ta", "Sn", "Ta", "Ta", "Ta", "Sn", "Sn", "Ta", "Sn", "Ta", "Ta", "Sn", "Sn", "Sn", "Sn", "Sn", "Sn", "Sn", "Sn", "Sn", "Sn", "Sn", "Sn", "Ta", "Ta", "Sn", "Sn", "Ta", "Ta", "Ta", "Ta", "Sn", "Sn", "Ta", "Ta", "Sn", "Sn", "Sn", "Sn", "Sn", "Sn", "Sn", "Sn", "Sn", "Sn", "Sn", "Sn", "Ta", "Ta"], "cartesian_positions_angstrom": [[-6.391, -0.963, -13.955], [-1.42, 0.832, -13.858], [-3.063, 5.882, -13.582], [-8.538, 1.269, -13.421], [-0.989, 3.776, -13.483], [-3.549, 2.923, -13.388], [-7.993, 4.24, -13.096], [-5.983, 1.835, -13.164], [-9.168, -1.446, -12.156], [-3.811, 8.674, -12.209], [-8.937, 7.077, -12.031], [-10.954, 5.068, -12.19], [-6.179, 7.189, -11.986], [-3.687, 0.403, -11.643], [-10.279, 2.429, -11.292], [-5.412, 4.036, -11.207], [-6.41, -0.698, -10.984], [-7.579, 1.837, -10.875], [-2.315, 3.792, -10.937], [-0.35, -0.035, -10.829], [-3.656, 6.408, -10.819], [-8.182, 6.892, -9.14], [-4.0, 0.036, -8.792], [-7.928, 0.116, -8.654], [-10.022, 3.394, -8.68], [-5.96, 3.545, -8.62], [-9.988, -3.429, -8.446], [-4.044, 6.998, -8.455], [-2.005, 3.458, -8.382], [-6.198, 8.094, -7.942], [-8.036, 4.696, -7.896], [-7.914, -2.286, -7.832], [-5.924, 1.224, -7.775], [-1.961, 8.103, -7.789], [-9.988, 1.15, -7.752], [-2.036, 1.101, -7.75], [-4.008, 4.676, -7.69], [-8.027, -2.317, -5.325], [-10.033, 1.158, -5.325], [-6.02, 8.11, -5.325], [-6.02, 1.158, -5.325], [-8.027, 4.634, -5.325], [-2.007, 8.11, -5.325], [-2.007, 1.158, -5.325], [-4.013, 4.634, -5.325], [-6.02, -1.158, -4.506], [-8.027, 2.317, -4.506], [-4.013, 9.268, -4.506], [-4.013, 2.317, -4.506], [-6.02, 5.793, -4.506], [-10.033, 5.793, -4.506], [-10.033, -1.158, -4.506], [-2.007, 5.793, -4.506], [-6.02, -1.158, -2.048], [-8.027, 2.317, -2.048], [-4.013, 9.268, -2.048], [-4.013, 2.317, -2.048], [-6.02, 5.793, -2.048], [-10.033, 5.793, -2.048], [-10.033, -1.158, -2.048], [-2.007, 5.793, -2.048], [-4.013, 0.0, -1.229], [-6.02, 3.476, -1.229], [-2.007, 10.427, -1.229], [-2.007, 3.476, -1.229], [-4.013, 6.951, -1.229], [-8.027, 6.951, -1.229], [-8.027, 0.0, -1.229], [-10.033, 3.476, -1.229], [-4.013, 0.0, 1.229], [-6.02, 3.476, 1.229], [-2.007, 10.427, 1.229], [-2.007, 3.476, 1.229], [-4.013, 6.951, 1.229], [-8.027, 6.951, 1.229], [-8.027, 0.0, 1.229], [-10.033, 3.476, 1.229], [-2.007, 1.158, 2.048], [-4.013, 4.634, 2.048], [-8.027, -2.317, 2.048], [-10.033, 1.158, 2.048], [-2.007, 8.11, 2.048], [-6.02, 8.11, 2.048], [-6.02, 1.158, 2.048], [-8.027, 4.634, 2.048], [-2.007, 1.158, 4.506], [-4.013, 4.634, 4.506], [-8.027, -2.317, 4.506], [-10.033, 1.158, 4.506], [-2.007, 8.11, 4.506], [-6.02, 8.11, 4.506], [-6.02, 1.158, 4.506], [-8.027, 4.634, 4.506], [-10.033, -1.158, 5.325], [-2.007, 5.793, 5.325], [-6.02, -1.158, 5.325], [-8.027, 2.317, 5.325], [-10.033, 5.793, 5.325], [-4.013, 9.268, 5.325], [-4.013, 2.317, 5.325], [-6.02, 5.793, 5.325], [-4.057, 2.348, 7.753], [-6.058, -1.179, 7.772], [-10.077, -1.214, 7.778], [-3.981, 9.218, 7.787], [-8.071, 2.356, 7.788], [-6.011, 5.816, 7.8], [-10.056, 5.758, 7.799], [-1.97, 5.822, 7.816], [-4.003, -0.001, 8.414], [-8.09, 0.01, 8.492], [-2.037, 3.478, 8.536], [-8.063, 6.923, 8.6], [-6.063, 3.504, 8.604], [-12.041, 6.906, 8.694], [-3.981, 6.916, 8.709], [-10.015, 3.498, 8.795], [-4.008, 0.018, 10.808], [-8.134, 0.012, 10.915], [-2.054, 3.493, 10.977], [-8.056, 6.873, 11.064], [-6.078, 3.568, 11.069], [-2.019, 10.295, 11.215], [-3.87, 6.901, 11.236], [-9.946, 3.61, 11.39], [-6.062, 1.156, 11.505], [-6.004, 8.113, 11.554], [-8.046, -2.267, 11.796], [-2.042, 1.133, 11.86], [-10.071, 1.161, 11.942], [-4.034, 4.507, 12.027], [-7.832, 4.766, 12.415], [-1.964, 8.084, 12.446], [-6.42, 8.462, 13.922], [-0.909, 2.972, 13.976], [-6.048, 0.614, 14.009], [-2.912, 0.3, 14.358], [-8.149, -1.602, 14.413], [-4.4, 3.949, 14.754], [-9.38, 5.975, 14.951], [-4.096, 7.131, 15.032], [-9.435, 2.148, 14.983], [-6.605, 6.031, 15.113], [-11.495, 4.234, 15.176], [-0.361, -0.037, 16.084], [-2.438, 2.364, 16.381], [-7.457, 0.514, 16.425], [-4.866, 1.278, 16.511], [-7.01, 3.434, 16.573], [-5.359, -1.659, 16.561], [-9.87, -0.605, 16.594], [-2.0, 5.18, 16.638], [-7.86, 6.109, 17.575], [-2.856, 7.89, 17.625], [-8.071, -2.273, 17.952], [-2.898, -0.364, 17.864], [-10.116, 4.481, 17.856], [-5.086, 6.182, 17.886], [-9.127, 1.398, 18.649], [-4.163, 3.286, 18.564], [-6.083, 0.651, 19.089], [-1.133, 2.439, 19.094], [-2.091, 9.793, 19.856], [-7.169, 8.142, 19.796], [-7.28, 4.262, 19.814], [-2.235, 6.03, 19.844], [-9.339, 6.369, 20.069], [-4.339, 8.155, 20.038], [-8.198, -1.335, 21.089], [-3.212, 0.437, 20.992], [-10.351, 0.896, 21.276], [-5.33, 2.62, 21.174], [-7.803, 1.614, 21.29], [-2.785, 3.362, 21.256], [-9.902, 3.803, 21.51], [-4.917, 5.563, 21.4], [-10.784, 6.498, 22.474], [-5.765, 8.265, 22.427], [-0.847, 1.621, 22.577], [-5.836, -0.053, 22.602], [-2.975, 8.252, 22.715], [-7.954, 6.499, 22.679], [-1.992, 5.331, 23.464], [-7.067, 3.585, 23.399], [-8.999, 0.951, 23.965], [-3.975, 2.79, 23.846], [-3.021, -0.181, 24.664], [-8.07, -1.947, 24.612], [-10.209, 4.582, 24.68], [-5.032, 6.397, 24.546], [-2.239, 10.2, 24.922], [-7.254, 8.515, 24.832]]}}], "notes_on_the_results": {"notes": ["at hole barriers under 0.02 eV the Fermi level is inside r²SCAN's own valence band, whose holes may hold the barrier up"]}, "run_times": ["structure search with the learned potential PET-MAD, 3 runs (192 to 216 atoms): 589 to 948 s each on 16 vCPUs (AMD EPYC, Intel Xeon).", "r²SCAN relaxation in our DFT code, 2 runs (192 to 207 atoms): 411 to 945 s each on 60 vCPUs (Intel Xeon).", "r²SCAN single point in our DFT code (207 atoms): 2,006 s on 60 vCPUs (Intel Xeon).", "r²SCAN single point in our DFT code (192 atoms): 389 s on 60 vCPUs (Intel Xeon)."]}